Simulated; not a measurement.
{"formula": "C12H11HgI2N3O2", "space_group": "P-1", "property": "Bader charges", "method": {"name": "r²SCAN+rVV10, with Bader's analysis of the density", "program": "our DFT code", "known_error": "In our tests on over 100 crystals, our DFT code's and VASP's mean charges of an element differed by 0.01 e in the median, and by about 0.3 e at most, in perchlorates, where our DFT code's match a calculation with all the electrons."}, "notes": ["Sites are numbered by element in the order of the structure's list, and are given only where an element's atoms differ by 0.05 e or more.", "A Bader charge is not an oxidation state: in a salt it's usually smaller, and in an alloy it also counts how the atoms share the space.", "Our own script averages the atoms' charges, and gives any maximum of the density on a bond between two like atoms of a non-metal or metalloid to those atoms.", "The values leave out spin–orbit coupling."], "caution": "The crystal's structure or ground state is in some doubt; see the notes after the results.", "values": {"mean_charges_e": {"Hg": 0.54, "C": 0.43, "O": -1.2, "N": -1.3, "H": 0.11, "I": -0.3}, "charges_of_unlike_sites_e": {"C1": -0.02, "C2": 0.0, "C3": -0.04, "C4": 0.41, "C5": 1.57, "C6": -0.03, "C7": 0.56, "C8": 0.53, "C9": 0.57, "C10": 0.56, "C11": 0.44, "C12": 0.61, "O1": -1.22, "O2": -1.17, "N1": -1.34, "N2": -1.31, "N3": -1.26, "H1": 0.07, "H2": 0.11, "H3": 0.04, "H4": 0.12, "H5": 0.05, "H6": 0.06, "H7": 0.48, "H8": 0.08, "H9": 0.1, "H10": 0.03, "H11": 0.08}, "mean_basin_volumes_Å3": {"Hg": 25.5, "C": 9.1, "O": 15.6, "N": 13.8, "H": 6.4, "I": 49.7}}, "structure": {"cell": {"a": 6.728, "b": 7.647, "c": 16.505, "alpha": 82.56, "beta": 81.18, "gamma": 68.3}, "sites": [["Hg", "2i", 0.1932, 0.1739, 0.4535], ["C", "2i", 0.0449, 0.276, 0.8511], ["C", "2i", 0.0923, 0.2415, 0.9321], ["C", "2i", 0.1144, 0.1296, 0.7999], ["C", "2i", 0.2099, 0.0588, 0.9619], ["C", "2i", 0.2105, 0.1136, 0.1066], ["C", "2i", 0.2324, 0.9465, 0.8286], ["C", "2i", 0.2392, 0.0913, 0.2562], ["C", "2i", 0.2808, 0.9106, 0.9092], ["C", "2i", 0.2933, 1.0013, 0.1838], ["C", "2i", 0.4353, 0.8168, 0.3243], ["C", "2i", 0.464, 0.582, 0.8946], ["C", "2i", 0.4875, 0.728, 0.2513], ["O", "2i", 0.106, 0.2836, 0.1063], ["O", "2i", 0.3968, 0.7391, 0.9435], ["N", "2i", 0.2644, 1.0071, 0.0418], ["N", "2i", 0.3098, 0.9978, 0.3262], ["N", "2i", 0.4151, 0.8186, 0.1816], ["H", "2i", 0.0447, 0.5809, 0.1712], ["H", "2i", 0.0386, 0.3549, 0.9722], ["H", "2i", 0.078, 0.1553, 0.7367], ["H", "2i", 0.1381, 0.2393, 0.2574], ["H", "2i", 0.2839, 0.833, 0.7883], ["H", "2i", 0.3236, 0.5565, 0.8807], ["H", "2i", 0.3519, 0.8687, 0.0545], ["H", "2i", 0.4102, 0.4198, 0.7498], ["H", "2i", 0.4933, 0.7414, 0.3814], ["H", "2i", 0.4378, 0.3945, 0.1621], ["H", "2i", 0.4379, 0.5379, 0.0686], ["I", "2i", 0.0938, 0.5162, 0.3747], ["I", "2i", 0.2726, 0.8833, 0.5696]], "relaxed_in": "r²SCAN+rVV10", "starting_structure": "a measured one from the Crystallography Open Database"}, "ground_state": {"method": "r²SCAN+rVV10", "program": "our DFT code", "energy_above_hull_meV_per_atom": 247, "magnetic_order": "none"}, "notes_on_the_results": {"notes": ["The basins leave out 3% of the cell, where the density is under 0.001 electrons per bohr³.", "The remaining notes are on the crystal's structure and ground state.", "Its volume ends 6% smaller than in the measured structure from which it began. The calculation leaves out thermal and zero-point expansion.", "In our tests on crystals of molecules, so narrow a gap in r²SCAN+rVV10 was typically 25 to 40% narrower than HSE06's, which may itself be too narrow."]}, "run_times": {"this_property": ["Our DFT code, r²SCAN+rVV10 single point with Bader charges (62 atoms, 50 k-points): 31 s on 16 vCPUs (AMD EPYC)."]}}